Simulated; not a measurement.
{"formula": "B2AsP", "space_group": "I-42d", "property": "electronic permittivity and Born charges", "method": {"name": "HSE06 perturbation theory, with the ions held, on the structure from r²SCAN", "program": "dft", "known_error": "In our tests of HSE06 on 19 crystals without moments, the electronic permittivity was typically 2% from the measured one, and at worst 35% too low."}, "notes": ["Those differ slightly, which adds to the error of any difference between the runs, and can by itself fail a check.", "The indices and the reflectance, at normal incidence, hold well below the gap and above the vibrations, and the polarisability is by Clausius and Mossotti's relation. A single permittivity is a mean over directions, and the single index and the reflectance follow from the mean electronic permittivity. The principal indices are listed lowest first, and the birefringence is their spread.", "Tensors have x along a and y in the plane of a and b, and a Born tensor is that of the atom at its site's listed position, with a row for each direction of the field.", "The structure's stability wasn't tested in HSE06.", "The remaining notes are on the crystal's structure and ground state.", "The gap in r²SCAN is typically 20 to 30% too narrow, by our tests."], "caution": "Some of these results are doubtful; see the notes after them.", "values": {"electronic_permittivity": 8.71, "refractive_index": 2.95, "principal_refractive_indices": [2.948, 2.954, 2.954], "birefringence": 0.005, "reflectance_below_the_gap": 0.244, "electronic_polarisability_Å3_per_formula_unit": 8.68, "electronic_permittivity_tensor": [[8.72, 0, 0], [0, 8.72, 0], [0, 0, 8.69]], "born_charges_e": [{"site": "B", "mean": -0.46, "tensor": [[-0.46, 0, 0], [0, -0.44, 0.07], [0, 0.09, -0.47]]}, {"site": "As", "mean": 0.51, "tensor": [[0.48, -0.1, 0], [0.1, 0.48, 0], [0, 0, 0.55]]}, {"site": "P", "mean": 0.4, "tensor": [[0.42, 0.11, 0], [-0.11, 0.42, 0], [0, 0, 0.38]]}]}, "structure": {"cell": {"a": 4.659, "c": 9.305}, "sites": [["B", "8d", 0.2684, 0.25, 0.125], ["As", "4a", 0, 0, 0], ["P", "4b", 0, 0, 0.5]], "relaxed_in": "r²SCAN", "starting_structure": "a calculated one from the Alexandria database"}, "ground_state": {"method": "r²SCAN", "program": "dft", "energy_above_hull_meV_per_atom": 17, "magnetic_order": "none"}, "notes_on_the_results": {"notes": ["The field's k-mesh was a little too coarse. So HSE06's response is corrected by two thirds of the change that r²SCAN shows from that mesh to a converged one, since HSE06's electronic permittivity changed by about that share in our tests. Uncorrected, the mean electronic permittivity is 8.48.", "Where the gap without exact exchange is narrow or closed, as it is here, HSE06's electronic permittivity can be far off."]}, "run_times": {"this_property": ["HSE06 single point (8 atoms, 75 k-points): 9 s on 16 vCPUs (AMD EPYC).", "HSE06 DFPT permittivity and Born charges with their ground state (8 atoms, 75 k-points): 4.0 min on 16 vCPUs (AMD EPYC).", "r²SCAN DFPT permittivity and Born charges with their ground state (8 atoms, 75 k-points): 35 s on 4 vCPUs (AMD EPYC).", "r²SCAN DFPT permittivity and Born charges with their ground state (8 atoms, 128 k-points, 432-point k-mesh for the density and further k-points of its own for the field's response): 33 s on 4 vCPUs (AMD EPYC).", "Together these used 71 vCPU-minutes."]}}